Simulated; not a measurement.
{"formula": "C2H4AgN3S2", "space_group": "P2_1/c", "property": "relaxed structure and formation energy", "method": {"name": "r²SCAN+rVV10", "program": "dft", "known_error": "On molecular and organic crystals with hydrogen in our tests, none with a Hubbard U, it put 14 formation energies 0.1 eV per atom below their measured enthalpies, and made volumes 5% too small, on average. Its competing phases and elements may have used one too. Put on one zero, their energies agreed within 0.13 meV per atom in nine of ten, but about one magnetic run in fifty ended in another state."}, "notes": ["The hull is built from a list of measured and predicted phases of these elements, in the same method. Most of those were relaxed by a learned potential and then loosely by DFT, which in a few left the potential's cell as it was.", "In our tests the cohesive energies of 22 transition metals missed by 0.4 eV per atom on average, and a compound carries its elements' errors in proportion.", "The formation energy leaves out zero-point energy, which matters with so much hydrogen, and in our tests those of compounds rich in N–H bonds lay 0.06 to 0.19 eV per atom below their measured enthalpies.", "An organic compound can lie far above the hull and still keep, since its bonds change only over high barriers.", "The groups are judged by their atoms' distances, and leave out bonds to metals.", "A label such as C1 counts that element's sites, in the structure's order.", "The formation energy is relative to fcc Ag, graphite, N₂ molecules, H₂ molecules and orthorhombic S₈.", "Our list of phases has no other structure of this formula, so none was compared.", "r²SCAN+rVV10 puts Cu's and Ag's filled d levels too high, so such a compound's gap is typically 0.6 to 1.1 eV too narrow, and can close."], "structure": {"cell": {"a": 4.264, "b": 16.613, "c": 9.066, "beta": 110.54}, "sites": [["Ag", "4e", 0.2259, 0.0691, 0.0201], ["C", "4e", 0.1044, 0.6676, 0.2187], ["C", "4e", 0.4257, 0.605, 0.7961], ["N", "4e", 0.1253, 0.2237, 0.339], ["N", "4e", 0.1999, 0.6231, 0.1203], ["N", "4e", 0.3962, 0.161, 0.6716], ["H", "4e", 0.079, 0.6288, 0.0026], ["H", "4e", 0.2041, 0.2411, 0.7669], ["H", "4e", 0.2457, 0.2282, 0.4571], ["H", "4e", 0.3664, 0.5779, 0.1615], ["S", "4e", 0.177, 0.526, 0.7575], ["S", "4e", 0.2705, 0.6543, 0.421]], "relaxed_in": "r²SCAN+rVV10", "before_relaxation": {"source": "a measured one from the Crystallography Open Database", "space_group": "P2_1/c", "cell": {"a": 4.393, "b": 16.517, "c": 9.187, "beta": 111.54}, "sites": [["Ag", "4e", 0.2013, 0.0769, 0.0253], ["C", "4e", 0.1121, 0.6657, 0.2118], ["C", "4e", 0.4335, 0.6061, 0.7877], ["N", "4e", 0.1182, 0.2207, 0.3468], ["N", "4e", 0.2048, 0.6207, 0.1161], ["N", "4e", 0.3868, 0.1606, 0.682], ["H", "4e", 0.1128, 0.6276, 0.0142], ["H", "4e", 0.181, 0.2491, 0.7839], ["H", "4e", 0.2091, 0.2273, 0.4488], ["H", "4e", 0.3583, 0.5839, 0.1543], ["S", "4e", 0.1754, 0.5283, 0.7509], ["S", "4e", 0.2843, 0.6544, 0.4135]]}}, "values": {"formation_energy_eV_per_atom": -0.119, "energy_above_hull_meV_per_atom": 89, "cohesive_energy_eV_per_atom": 4.16, "band_gap_eV": 2.89, "gap_is_direct": true, "least_direct_gap_eV": 2.89, "density_g_per_cm3": 2.67, "volume_Å3_per_atom": 12.53, "magnetic_order": "none", "covalent_groups_of_non_metals_per_formula_unit": {"CH4N2S": 1, "CNS": 1}, "dimensions_of_bonding": 1, "is_polar": false, "nearest_neighbours_Å": {"N–H": 1.01, "C–N": 1.17, "C–S": 1.65, "Ag–S": 2.47}, "neighbours": {"Ag": "4 S at 2.47 to 2.75 Å and 1 Ag at 2.94 Å [AgS₄, with angles of 82 to 127°]", "C1": "2 N at 1.32 and 1.33 Å (119° apart) and 1 S at 1.73 Å", "C2": "1 N at 1.17 Å and 1 S at 1.65 Å (N–C–S 178°)", "N1 and N2": "2 H at 1.01 to 1.02 Å (119° apart) and 1 C at 1.32 to 1.33 Å", "N3": "1 C at 1.17 Å", "H1 and H3": "1 N at 1.01 to 1.02 Å, facing 1 N at 2.14 to 2.15 Å (N–H···N 143°)", "H2": "1 N at 1.02 Å, facing 1 N at 1.92 Å (N–H···N 167°)", "H4": "1 N at 1.01 Å, facing 1 S at 2.51 Å (N–H···S 172°)", "S1 and S2": "1 C at 1.65 to 1.73 Å and 2 Ag at 2.47 to 2.75 Å"}, "lowest_mixture_of_other_formulas": [{"formula": "C3H6N6", "space_group": "P2_1/c", "share_of_atoms": 0.556, "formation_energy_eV_per_atom": -0.23}, {"formula": "(NH4)2S5", "space_group": "P2_1/c", "share_of_atoms": 0.208, "formation_energy_eV_per_atom": -0.3, "structure_is_from": "the Materials Project"}, {"formula": "AgS2", "space_group": "Pa-3", "share_of_atoms": 0.111, "formation_energy_eV_per_atom": -0.093, "structure_is_by_analogy": true}, {"formula": "Ag2S", "space_group": "P2_1/c", "share_of_atoms": 0.069, "formation_energy_eV_per_atom": -0.107, "structure_is_from": "the Materials Project"}, {"formula": "C", "share_of_atoms": 0.056}], "energy_above_that_mixture_meV_per_atom": 89}, "measured": ["Measured at 100 K: a = 4.393 Å, b = 16.517 Å, c = 9.187 Å and β = 111.54° (Bowmaker et al., Dalton Transactions, 2009; COD 7000922). The relaxed volume is 3.0% smaller. In the measured cell, the relaxed fractional coordinates put every atom but H within 0.19 Å of its measured place, and every H within 0.26 Å. A measured place of H is often rough, above all where it was found with X-rays, which hardly see H and put it too near the atom that it is bonded to.", "Measured: volume 14.31 Å³/atom (diffraction).", "Measured: volume 12.92 Å³/atom (100 K, diffraction)."], "notes_on_the_results": {"notes": ["DFT reaches this structure both by itself and after a learned potential has taken the relaxation's first steps. No distortion of lower symmetry was looked for, except any that an order of spins or orbitals brings, so the crystal may be unstable against one.", "Through its 4 S, Ag shares an edge with 1 Ag, and corners with 2 Ag (Ag–S–Ag 110°). That count leaves out C and N.", "The strongest bonds, judged by their lengths, form chains, and the shortest contact between those is N–H at 1.92 Å. Between atoms other than H it is N–N at 2.92 Å.", "The relaxed crystal is itself among the listed phases, one from the Materials Project, and the Materials Project or the COD lists a sample in its space group.", "No moments survive from a start with parallel spins.", "The band gap is direct, at Γ."]}, "run_times": {"relaxation_and_ground_state": ["The learned potential PET-MAD, first guess at the structure, which DFT may not use (48 atoms): 19 s on 4 vCPUs (Intel Xeon).", "r²SCAN+rVV10 single point, 2 runs (48 atoms, 16 k-points, spin-polarised): 28 to 46 s each on 4 vCPUs (AMD EPYC).", "r²SCAN+rVV10 relaxation, 2 runs (48 atoms): 5 s (10 k-points, 8 steps) and 8 s (16 k-points, 14 steps) on one H100 GPU.", "r²SCAN+rVV10 relaxation, 2 runs (48 atoms): 21 s (16 k-points, 2 steps) and 23 s (10 k-points, 5 steps) on 4 vCPUs.", "r²SCAN+rVV10 relaxation (48 atoms, 72 k-points, 2 steps): 23 s on 16 vCPUs (Intel Xeon).", "r²SCAN+rVV10 single point with band energies (48 atoms, 16 k-points, bands at 54 k-points): 14 s on 16 vCPUs (AMD EPYC).", "r²SCAN+rVV10 single point with band energies (48 atoms, 16 k-points, bands at 5 k-points): 16 s on 4 vCPUs (AMD EPYC 9R45).", "Together these used 20 vCPU-minutes and 13 s of an H100."]}}